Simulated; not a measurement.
{"property": "migration barrier, by several methods", "host": "HfO2", "host_structure": "polar orthorhombic", "defect": "interstitial V", "charge": 2, "unpaired_electrons": 3, "definition": "The highest point of the lowest path that was found on which the guest can travel without end in at least one direction, counted from the defect's lowest form (a form is a relaxed local minimum), at a fixed charge and spin. As for diffusion in equilibrium, the path needn't pass through that form, though a guest that starts there has to get out of it first. The guest may take a host atom's site while that atom stays beside it (within 3.3 Å for the lowest form, unless the path has a lower one, and about 4.7 Å on the way, or 0.3 Å more in the larger cell). It leaves out the energy to form the defect, and any trapping at others. That path is r²SCAN's, for travel along [0 0 1]. A rough first look in r²SCAN tried the charges +5, +4, +3 and +2. This one was taken as the lowest of those over part of the gap. It needn't be the stable one at a given Fermi level.", "in_every_method": "The structures are r²SCAN's, in fixed supercells on the host's r²SCAN lattice, and the other methods' values are at those. A method shares the doubts of those that it builds on. There is no zero-point, thermal or spin–orbit term, and the two functionals have no added dispersion term. The number of unpaired electrons is held. A charged cell has a uniform background, and no correction, which would nearly cancel in a barrier.", "check_against_measurements": "The only measured barriers of interstitials in oxides were of H, Li and He in TiO₂, SnO₂ and In₂O₃. The methods agreed far better with each other than with those. The search can miss a lower form or path, which no later method would mend, and a measured barrier can include trapping or be along a harder direction.", "methods": [{"method": "r²SCAN", "program": "dft", "how": "Plane-wave PAW DFT, on the host's r²SCAN lattice, with the supercell fixed and all atoms free. Forms were relaxed from many starts and joined by climbing-image elastic bands, in r²SCAN at 420 eV, in 96 sites with one mean-value k-point. The search then went on from its low forms and hops in 288 sites with the Γ point. In all it took 248 relaxations and 206 bands in r²SCAN. r²SCAN's barrier is from single points on the deciding structures, at 520 eV with one mean-value k-point. Those runs were made earlier, and aren't among the times below.", "known_error": "It missed 5 measured barriers in oxides by 0.42 eV on average (at worst 1.16 too low).", "doubts": ["Some of these results are doubtful; see the notes after them."], "barrier_eV": 2.95, "notes_on_the_results": {"doubts": ["r²SCAN's barrier changed by +0.32 eV from the smaller supercell to the larger, so it may not be converged in the cell's size."]}}, {"method": "HSE06", "program": "dft", "how": "r²SCAN's value, plus the change from r²SCAN to HSE06 in self-consistent single points, in 96 sites at 520 eV with one mean-value k-point.", "known_error": "It missed 5 measured barriers in oxides by 0.44 eV on average (at worst 1.17 too low).", "barrier_eV": 3.13}, {"method": "RPA+ on r²SCAN's orbitals", "program": "dft", "how": "r²SCAN's value, plus the change from r²SCAN to exact exchange with random-phase correlation and a local short-range correction, evaluated once on r²SCAN's orbitals. That is for the whole cell of 96 sites at 500 eV, without the cores' correlation, at the one k-point (½, ½, 0).", "known_error": "It missed 5 measured barriers in oxides by 0.47 eV on average (at worst 1.16 too low). Another k-point moved its change by up to 0.24 eV in a test with a small gap, and by 0.03 or less in four others.", "barrier_eV": 2.94, "each_run_with_its_scf": ["87.3 minutes on 60 vCPUs, with 56 GiB", "92.7 minutes on 60 vCPUs, with 56 GiB"]}, {"method": "RPA+ on HSE06's orbitals", "program": "dft", "how": "HSE06's value, plus the change from HSE06 to exact exchange with random-phase correlation and a local short-range correction, evaluated once on HSE06's orbitals. That is for the whole cell of 96 sites at 500 eV, without the cores' correlation, at the one k-point (½, ½, 0).", "known_error": "It missed 5 measured barriers in oxides by 0.47 eV on average (at worst 1.16 too low). Other k-points moved its change by up to 0.05 eV in five hops in Si and Ge.", "barrier_eV": 3.0, "each_run_with_its_scf": ["117.9 minutes on 60 vCPUs, with 75 GiB", "135.2 minutes on 60 vCPUs, with 75 GiB"]}, {"method": "CCSD(T) embedded in RPA+", "program": "dft", "how": "The value in RPA+ on HSE06's orbitals, plus the change when coupled cluster with singles, doubles and perturbative triples replaces it for a region around the defect, in the same cell and at the same k-point. It keeps about 8 to 11 virtual natural orbitals for each occupied one, with an MP2 correction for more. The rest of the crystal stays in RPA+.", "known_error": "It missed 5 measured barriers in oxides by 0.46 eV on average (at worst 1.13 too low). A larger region or more virtual orbitals moved it by up to 0.03 eV in five simple closed-shell hops.", "why_null": "It wasn't run, since a region of whole shells, with all the nearest neighbours of the atoms that change, would have over about 33 occupied orbitals, the limit that was set for these machines' memory.", "barrier_eV": null}], "structures": {"about": "r²SCAN's places in the smaller cell, in Å, of the atoms near the change, at the minimum and then at the saddle, where like atoms are paired by nearness. The saddle needn't lie beside the minimum, so the arrows needn't show a single hop, and an atom's periodic image may be nearer to the guest than the place that is shown.", "unit_cell_ang": [[5.246, 0.0, 0.0], [0.0, 5.03, 0.0], [0.0, 0.0, 5.059]], "supercell_ang": [[10.493, 0.0, 0.0], [5.246, 10.061, 0.0], [5.246, 0.0, 10.118]], "atoms": ["V 0.00 0.00 0.00 → -0.81 0.32 1.02", "O -1.12 -1.35 0.94 → -1.14 -1.54 0.73", "O -0.06 1.40 1.49 → 0.14 1.69 1.96", "O -2.79 0.78 1.60 → -2.53 0.71 1.82", "O 1.37 0.90 -1.07 → 1.18 0.67 -0.74", "O -1.27 1.36 -0.87 → -1.31 1.37 -0.61", "O -0.50 -1.25 -1.50 → -0.67 -1.26 -1.60", "O 1.42 -1.26 0.89 → 1.75 -1.57 1.10", "Hf -2.54 -0.26 -0.19 → -2.45 -0.46 -0.62", "Hf 0.85 -0.11 2.57 → 1.19 -0.14 2.60", "Hf 0.49 2.64 -0.27 → 0.53 2.54 -0.22", "O -0.57 -1.27 3.54 → -0.54 -1.12 3.34", "Hf 0.42 -2.74 -0.21 → 0.43 -2.62 -0.24", "Hf -1.85 2.44 2.27 → -1.83 2.58 2.38", "Hf 0.85 -0.28 -2.85 → 0.80 -0.29 -2.76", "O 2.07 -1.58 -1.50 → 1.98 -1.65 -1.49", "Hf 3.08 -0.23 -0.21 → 3.04 -0.27 -0.23", "O 2.56 0.79 1.65 → 2.69 0.79 1.63"]}, "run_times": ["r²SCAN single point, in the DFT code, 2 runs (97 atoms): 34 to 44 s each on 16 vCPUs (AMD EPYC).", "HSE06 single point, in the DFT code, 2 runs (97 atoms): 213 to 249 s each on 16 vCPUs (AMD EPYC).", "RPA+ single point on r²SCAN's orbitals, in the DFT code, 2 runs (97 atoms): 5,239 to 5,560 s each on 60 vCPUs (Intel Xeon).", "RPA+ single point on HSE06's orbitals, in the DFT code, 2 runs (97 atoms): 7,074 to 8,114 s each on 60 vCPUs (Intel Xeon)."]}